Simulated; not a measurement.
{"formula": "Hf3ZrO8", "space_group": "P1", "property": "point defect", "of": {"defect": "O vacancy", "site": ["O", "1a", 0.3373, 0.6371, 0.6027]}, "method": {"name": "DD-RSH-CAM supercell at one k-point, with the atoms held where r²SCAN left them after a search in PBEsol, and corrected for its size", "program": "VASP 6.6.1, with our DFT code for the band gap and the permittivities, and pydefect 0.10.1 for the correction", "known_error": "Seven anion vacancies' levels were 0.2 eV from measured ones on average."}, "notes": ["The remaining notes are on the crystal's structure and ground state.", "The gap in r²SCAN is typically 20 to 30% too narrow, by our tests."], "caution": "Some of these results are doubtful; see the notes after them.", "structure": {"cell": {"a": 5.041, "b": 5.069, "c": 5.256, "alpha": 90.09, "beta": 90.01, "gamma": 90.15}, "sites": [["Hf", "1a", 0, 0, 0], ["Hf", "1a", 0, 0.5007, 0.4353], ["Hf", "1a", 0.5346, 0.5004, 0.9356], ["Zr", "1a", 0.5329, 0.0008, 0.4989], ["O", "1a", 0.1954, 0.1417, 0.3358], ["O", "1a", 0.2008, 0.6429, 0.1035], ["O", "1a", 0.3369, 0.1406, 0.8374], ["O", "1a", 0.3373, 0.6371, 0.6027], ["O", "1a", 0.7301, 0.2514, 0.1981], ["O", "1a", 0.7312, 0.7498, 0.2353], ["O", "1a", 0.8069, 0.2504, 0.7001], ["O", "1a", 0.8076, 0.7491, 0.7367]], "relaxed_in": "r²SCAN", "starting_structure": "an ordered model of a disordered alloy, made by putting other elements into a structure from the Materials Project or the Crystallography Open Database and relaxing it with the learned potential PET-OMat"}, "values": {"host_band_gap_eV": 6.78, "stable_charges": null, "transition_levels": [{"charges": "+2/+1", "above_valence_band_eV": 4.24, "below_conduction_band_eV": 2.54}, {"charges": "+1/0", "above_valence_band_eV": 4.77, "below_conduction_band_eV": 2.01}, {"charges": "0/-2", "above_valence_band_eV": null, "below_conduction_band_eV": null}]}, "ground_state": {"method": "r²SCAN", "program": "our DFT code", "energy_above_hull_meV_per_atom": 20, "magnetic_order": "none"}, "repeats": [{"of": "the study of a defect in DD-RSH-CAM", "report": ["Where the record gives no value, any figure that this repeat has for it isn't a value either.", "Our DFT code repeated one DD-RSH-CAM run for each charge that counts, on the structure that was picked from VASP's runs, with its own PAW files. Counting from the valence-band top, it has (+2/+1) at 4.24 eV (4.24 eV); (+1/0) at 4.75 eV (4.77 eV); (0/−2) at 5.86 eV (5.78 eV); (−2/−3) at 5.92 eV (5.83 eV); (−3/−4) at 6.19 eV (6.09 eV). VASP's values are in brackets. The gap, the step from the supercell's k-point to the true valence-band top and the permittivity weren't repeated. Our DFT code's orbitals weren't examined, so VASP's runs decide which states count.", "The repeat doesn't remove any doubt that the notes give."], "run_times": {"this_calculation": ["Our DFT code, DD-RSH-CAM single point, 8 runs (1 k-point): from 7.6 min (96 atoms) to 26 min (95 atoms, spin-polarised, charged cell) on 16 vCPUs (AMD EPYC), summing to 2.0 h.", "pydefect, finite-size charge corrections, 6 runs: 2 to 3 s each on 4 vCPUs (AMD EPYC), summing to 16 s.", "Our DFT code, r²SCAN single point with band energies (12 atoms, 128 k-points, bands at 26 k-points): 20 s on 4 vCPUs (AMD EPYC).", "Together these used 32 vCPU-hours."]}}], "notes_on_the_results": {"notes": ["Charges from +2 to −4 were calculated, in a supercell of 96 atoms whose images lie 10.5 Å apart. There, at one mean-value k-point, away from Γ, VASP relaxed 18 defect structures with PBEsol, and then, with r²SCAN, the best at each charge that the defect held. A relaxation stops, often at its first step in the second functional, once it is predicted to gain under 4 meV more in the first or 8 meV in the second, and that gain is counted. One that runs out of steps may have up to 50 meV left. The size correction (after Kumagai and Oba) uses a static permittivity of 20 to 25 by axis. Of three sites it is on the one that is lowest at a charge of +2, by 0.07 and 0.08 eV in PBEsol. Its other charges were started only there, and on another site its levels may differ. Of the eight sites that O has, only three were calculated.", "VASP then ran DD-RSH-CAM on seven of the defect's structures and on the perfect cell, with the atoms held. Those are the states that were stable in r²SCAN or might become so, and the hybrid hasn't tested any other charge. The valence-band top is the perfect cell's highest level, moved by r²SCAN's step from its k-point to the true top, and the gap of 6.8 eV is DD-RSH-CAM's by our DFT code. These values leave out spin–orbit coupling, which narrows the ground state's gap by 0.03 eV. DD-RSH-CAM's share of exact exchange falls from 100% at short range to 21% at long range, which is the inverse of the crystal's electronic permittivity, and is half way between at 0.3 Å. Where a band edge is made of d levels whose shell isn't full, DD-RSH-CAM's gap can be far too wide: by 1 to 3 eV in the monoxides from MnO to NiO (Liu et al., 2020, J. Phys.: Condens. Matter 32, 015502). In our tests it is 0.7 eV too wide in TiO₂, whose shell is empty, and in LiCoO₂, whose cobalt has no moment, it is 6.5 eV where HSE06 gives 4.2.", "The study in r²SCAN has these doubts. At a charge of −2, but for the move of the conduction-band bottom to HSE06's, electrons are bound hardly more deeply than in the perfect crystal, if at all, and may lie on the host. So that charge isn't counted. A charge more negative than −2 would be unusual for this defect, and isn't counted. Its last electrons may be trapped on the host's atoms beside it. Whether a charge more negative than 0 is stable isn't known, since that turns on an energy that this method can't give. The hybrid ran only on its structures, so a level beside a charge of −2 and −3 isn't settled here either.", "As the Fermi level rises through the gap, the defect's charge seems to go from +2 to +1, then 0, then −2, then −3, then −4. (+2/+1) lies 4.24 eV above the valence-band top and 2.54 eV below the conduction-band bottom. (+1/0) lies 4.77 eV above the valence-band top and 2.01 eV below the conduction-band bottom. (0/−2) isn't settled, and came out 5.78 eV above the valence-band top and 1.00 eV below the conduction-band bottom. It takes more than one electron at once, but there the charge −1 lies 0.09 eV higher, so near that a negative U isn't shown. (−2/−3) isn't settled, and came out 5.83 eV above the valence-band top and 0.96 eV below the conduction-band bottom. (−3/−4) isn't settled, and came out 6.09 eV above the valence-band top and 0.69 eV below the conduction-band bottom.", "Counting from the valence-band top, the study from r²SCAN's energies, in HSE06's gap of 5.8 eV, has (+2/+1) at 3.52 eV; (+1/0) at 4.04 eV; (0/−2) at 5.02 eV; (−2/−3) at 5.10 eV; (−3/−4) at 5.38 eV. That puts (+2/+1) 2.26 eV, (+1/0) 1.74 eV, (0/−2) 0.76 eV, (−2/−3) 0.68 eV and (−3/−4) 0.40 eV below HSE06's conduction-band bottom. Not all of that study's levels are settled.", "At a charge of +2, its 2 nearest Hf (at first 2.03 to 2.13 Å away) move about 0.25 Å outwards, and its nearest Zr (at first 2.16 Å away) moves about 0.2 Å outwards. At a charge of +1, with one unpaired electron and 67% of the atoms' spin on two Hf and one Zr, its 2 nearest Hf (at first 2.03 to 2.13 Å away) move about 0.15 Å outwards, and its nearest Zr (at first 2.16 Å away) moves about 0.1 Å outwards. At a charge of 0, its 2 nearest Hf (at first 2.03 to 2.13 Å away) move by under 0.05 Å on average, and its nearest Zr (at first 2.16 Å away) moves by under 0.05 Å on average. At a charge of −2, its 2 nearest Hf (at first 2.03 to 2.13 Å away) move about 0.1 Å inwards, and its nearest Zr (at first 2.16 Å away) moves about 0.35 Å inwards. At a charge of −3, with one unpaired electron and 54% of the atoms' spin on one Zr, its 2 nearest Hf (at first 2.03 to 2.13 Å away) move about 0.15 Å inwards, and its nearest Zr (at first 2.16 Å away) moves about 0.55 Å inwards."]}, "run_times": {"this_property": ["Our DFT code, r²SCAN DFPT permittivity and Born charges with their ground state (12 atoms, 90 k-points, 90-point k-mesh for the density and further k-points of its own for the field's response): 11 s on 16 vCPUs (AMD EPYC).", "Our DFT code, RPA@r²SCAN dielectric matrix at one q-point with its ground state (12 atoms, 4 k-points, 1,206 empty bands, 150 eV screening cutoff): 18 s on 16 vCPUs (Intel Xeon).", "Our DFT code, DD-RSH-CAM single point (12 atoms, 36 k-points): 51 s on 16 vCPUs (AMD EPYC).", "Our DFT code, DD-RSH-CAM's screened stand-in single point with band energies (12 atoms, 36 k-points, bands at 2 k-points): 80 s on 16 vCPUs (AMD EPYC).", "Our DFT code, r²SCAN single point (12 atoms, 90 k-points): 11 s on 4 vCPUs (AMD EPYC).", "Our DFT code, HSE06 single point with band energies (12 atoms, 36 k-points, bands at 2 k-points): 37 s on 16 vCPUs (AMD EPYC).", "Our DFT code, r²SCAN single point with band energies (12 atoms, 128 k-points, bands at 4 k-points): 13 s on 4 vCPUs (AMD EPYC).", "Our DFT code, r²SCAN DFPT Γ-point phonons, permittivity and Born charges with their ground state (12 atoms, 90 k-points, 90-point k-mesh for the density and further k-points of its own for the field's response): 76 s on 16 vCPUs (Intel Xeon).", "pydefect, finite-size charge corrections, 28 runs: 2 to 3 s each on 4 vCPUs, summing to 59 s.", "Its runs, timed or not, include those on the perfect crystal, and the semilocal search for the defect's structures."]}}